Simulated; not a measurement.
{"formula": "Sc6As2Te3Se", "space_group": "C2/m", "property": "orbital make-up of the electronic states", "method": {"name": "r²SCAN, with Löwdin's projections of the states", "program": "our DFT code", "known_error": "In our tests on 61 crystals, our DFT code and VASP agreed within 0.05 eV on a centre and 1 point on a share nine times in ten, but another choice of orbitals often changes a share by 10 to 60% of itself, and typically moves a centre by 0.1 eV, or by 0.3 for an early metal's d and 0.7 for a metal's p."}, "notes": ["Our DFT code projects the states on free atoms' orbitals, made orthogonal by Löwdin's method, and our own script averages over energy, so counts and shares are approximate.", "A shell's centre is the mean energy of the middle 80% of its filled states, over all its element's atoms, and its marks are the means around their 10% and 90% points. Its count includes its share of the bonds, so a formally empty shell has one too.", "Energies are from the Fermi level, and states are counted down to −17 eV. A shell may have gaps between its marks, so its centre is a mean and needn't be a level. Weight in a distant band can pull a mark far out, and the centre too.", "Densities of states are of both spins, and are converged to about 5%, except beside narrow peaks and in dips. Those at the Fermi level are averaged over about 0.1 eV, so beside a steep edge they take in its tail.", "The rest of the states lies in shells that aren't named, such as most elements' outer s, or in no orbital, as between the atoms. Most metals' empty p shells aren't projected on, so their neighbours' counts and shares take in part of that weight.", "The d shell of Sc is wide enough to take in part of the neighbours' states, so its weight in the filled states and at the Fermi level can be too high.", "These states are calculated without spin–orbit coupling, which would split Se 4p and Te 5p."], "values": {"filled_shells": {"Sc 3d": {"electrons_per_atom": 1.9, "centre_eV": -2.92, "lower_mark_eV": null, "upper_mark_eV": -0.2}, "As 4s": {"electrons_per_atom": 1.6, "centre_eV": -11.69, "lower_mark_eV": -12.0, "upper_mark_eV": -11.1}, "As 4p": {"electrons_per_atom": 4.1, "centre_eV": -3.59, "lower_mark_eV": -5.3, "upper_mark_eV": -2.7}, "Te 5s": {"electrons_per_atom": 1.7, "centre_eV": -12.47, "lower_mark_eV": -13.0, "upper_mark_eV": -11.5}, "Te 5p": {"electrons_per_atom": 4.7, "centre_eV": -4.07, "lower_mark_eV": -5.7, "upper_mark_eV": -2.6}, "Se 4p": {"electrons_per_atom": 4.7, "centre_eV": -5.25, "lower_mark_eV": -6.2, "upper_mark_eV": -3.8}}, "states_at_the_fermi_level_per_eV_per_atom": 0.48, "mean_states_per_eV_per_atom_in_ranges_from_the_fermi_level": {"−1.5 to 0 eV": 0.22, "−0.3 to 0 eV": 0.44, "0 to 0.3 eV": 0.51, "0 to 1.5 eV": 1.13}, "shares_at_the_fermi_level_percent": {"Sc 3d": 87, "Te 5p": 4, "As 4p": 2, "Se 4p": 1, "the rest": 6}, "states_at_the_fermi_level_per_eV_per_atom_of_its_element": {"Sc 3d": 0.83, "As 4s": 0.005, "As 4p": 0.05, "Te 5s": 0.005, "Te 5p": 0.074, "Se 4p": 0.033}}, "structure": {"cell": {"a": 17.61, "b": 3.985, "c": 8.103, "beta": 104.63}, "sites": [["Sc", "4i", 0.1622, 0, 0.6098], ["Sc", "4i", 0.1756, 0, 0.0629], ["Sc", "4i", 0.4893, 0, 0.265], ["As", "4i", 0.3331, 0, 0.1661], ["Te", "2a", 0, 0, 0], ["Te", "4i", 0.3352, 0, 0.6656], ["Se", "2c", 0, 0, 0.5]], "relaxed_in": "r²SCAN", "starting_structure": "a calculated one from the Alexandria database"}, "ground_state": {"method": "r²SCAN", "program": "our DFT code", "energy_above_hull_meV_per_atom": 39, "magnetic_order": "none"}, "notes_on_the_results": {"notes": ["Part of Sc 3d lies far down, among the s bands, which pull its lower mark down to −7.8 eV, so that isn't given as a value.", "Within 1.5 eV of the Fermi level the density of states, per eV and atom and averaged over about 0.1 eV, is highest (2.51) at the upper end of that range. Within 1.5 eV of the Fermi level it is lowest (0.022) at −1.40 eV."]}, "run_times": {"this_property": ["Our DFT code, r²SCAN single point with density of states (12 atoms, 405 k-points, 2,601-point k-mesh for the density of states): 1.7 min on 16 vCPUs (AMD EPYC)."]}}